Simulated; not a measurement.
{"material": "amorphous Ta₅₀Hf₂₈Al₂₂ oxide", "nominal_atomic_percent": {"Al": 7.01, "Hf": 8.92, "O": 68.15, "Ta": 15.92}, "how_its_cells_were_made": "The learned potential PET-MAD-S 1.6 cooled 6 melts of about 100 atoms (starting temperature 4200 to 4400 K) at 92 to 98 K/ps, with its pressure corrected to DFT's, to 45% of their starting temperature, and then to 300 K in a few ps. VASP, in r²SCAN+rVV10 without spin, then relaxed each glass's atoms and volume at 0 K. Springs kept the hot anions from pairing. So fast a quench leaves more disorder than a real glass has, and the composition may really crystallise or unmix.", "cell": "Number 4 of 6. One cell's values scatter about the glass's.", "atoms_in_the_cell": {"Al": 7, "Hf": 9, "O": 71, "Ta": 17}, "structure": {"method": "A learned potential's quench, last relaxed in r²SCAN+rVV10 by our DFT code.", "cubic_cell_side_angstrom": 11.126, "positions_angstrom": {"Al": [[6.4, 0.51, 1.29], [6.44, 1.4, 9.88], [10.81, 9.78, 9.7], [8.99, 7.17, 10.01], [7.63, 8.75, 7.65], [8.19, 10.01, 10.5], [4.31, 3.68, 9.76]], "Hf": [[2.06, 4.62, 7.84], [4.07, 0.58, 4.06], [4.06, 6.99, 9.53], [5.84, 7.91, 3.78], [10.74, 3.22, 6.27], [0.84, 8.1, 6.61], [10.08, 2.17, 9.16], [0.93, 7.57, 0.43], [4.87, 2.95, 1.53]], "O": [[6.62, 7.17, 2.08], [9.95, 4.91, 5.67], [10.12, 7.39, 6.53], [10.4, 8.18, 10.43], [9.56, 10.95, 9.88], [7.98, 8.55, 9.42], [10.33, 3.2, 2.04], [10.6, 1.25, 7.35], [7.82, 0.52, 2.36], [3.74, 4.82, 6.5], [1.51, 3.15, 3.6], [8.91, 9.89, 7.21], [6.28, 2.05, 0.41], [6.48, 2.62, 2.92], [5.21, 0.74, 8.78], [2.17, 10.95, 3.82], [10.17, 8.67, 3.31], [1.52, 8.04, 4.56], [2.63, 9.09, 6.93], [7.53, 7.17, 6.89], [5.21, 4.23, 4.82], [5.22, 6.26, 8.08], [6.75, 6.16, 4.6], [0.04, 10.04, 5.49], [5.2, 4.45, 0.01], [3.31, 2.02, 5.61], [8.12, 6.01, 11.05], [1.58, 6.51, 7.5], [3.2, 5.13, 9.52], [5.43, 4.84, 2.31], [8.16, 1.41, 6.22], [9.41, 3.47, 10.59], [1.58, 1.27, 1.59], [5.39, 7.13, 10.92], [9.14, 3.46, 7.66], [2.03, 6.24, 1.45], [6.77, 10.93, 10.82], [3.84, 2.62, 3.26], [1.39, 8.65, 2.08], [7.98, 4.79, 2.08], [10.75, 11.09, 2.74], [8.6, 9.39, 0.97], [7.12, 4.7, 6.9], [2.54, 0.36, 8.25], [9.44, 6.04, 8.76], [0.61, 9.32, 8.29], [6.0, 3.17, 9.08], [10.62, 1.82, 4.72], [3.41, 10.74, 10.54], [1.11, 10.26, 10.57], [3.52, 2.48, 11.02], [10.72, 5.92, 0.64], [8.83, 11.02, 4.46], [8.05, 3.33, 4.62], [4.15, 11.06, 6.19], [2.28, 7.87, 10.15], [7.97, 1.64, 8.96], [4.13, 7.66, 2.71], [4.86, 0.58, 2.13], [6.03, 0.7, 4.63], [3.36, 2.95, 8.35], [2.77, 5.51, 4.04], [0.69, 1.74, 10.11], [4.8, 7.37, 5.63], [4.2, 8.83, 8.67], [7.36, 9.13, 3.6], [0.37, 3.59, 8.24], [6.18, 9.47, 7.1], [1.51, 3.87, 5.97], [4.69, 9.54, 4.45], [5.69, 2.29, 6.65]], "Ta": [[2.48, 7.05, 3.07], [4.09, 1.4, 7.48], [0.31, 1.98, 2.95], [9.0, 5.94, 6.98], [3.14, 3.73, 4.76], [7.22, 2.82, 7.56], [9.5, 4.57, 0.9], [7.58, 1.44, 4.2], [8.84, 9.84, 2.76], [2.16, 1.01, 10.98], [5.48, 5.68, 6.33], [6.83, 4.43, 3.69], [2.52, 9.78, 9.04], [0.73, 9.74, 3.65], [6.35, 5.9, 0.81], [4.49, 9.22, 6.4], [9.69, 0.05, 6.19]]}}, "density": {"method": "The volume that VASP's r²SCAN+rVV10 gave after the learned potential's quench.", "known_error": "It was 4% from the measured density (root mean square) in 45 oxide glasses and dense films.", "g_per_cm3": 7.24}, "thermal_conductivity": {"method": "Calculated by the harmonic theory of Allen and Feldman, in r²SCAN+rVV10 without spin, by our plane-wave PAW DFT code. That relaxed the cell's atoms again at its volume, to 0.003 eV/Å, and found its force constants by perturbation theory, at 500 eV and Γ. They were interpolated to 4×4×4 wavevectors, with the long-ranged forces of the Born charges. A mode's diffusivity sums its couplings to the others by the heat flux, and we gave that sum's delta function a Gaussian's standard deviation of 1.1 meV, which is four spacings of the lower half of the modes. The modes have Bose–Einstein statistics, and the structure is frozen at every temperature. Anharmonicity, the long free paths of sound waves, any electrons' heat and a film's interfaces are left out.", "known_error": "It usually reads low, and it failed its check on films. For about 55 bulk oxide glasses at room temperature, it gave a median 0.8 of the measured value, and 0.65 to 1.1 for eight in ten. About a quarter of those were measured as diffusivities, which we multiplied by our own heat capacities. For 19 oxide and nitride films the median was 0.8 too, but that range was 0.5 to 1.6, and it predicted the changes between one laboratory's films no better than assuming none. In–Zn and In–Ga–Zn oxides read 0.45 to 0.75, and no oxide of Hf or Zr could be checked. Other temperatures are nearly unchecked, and the cold values can be much lower still, as Si₃N₄'s was at 100 K.", "at_300_k_w_per_m_k": 0.747, "along_x_y_and_z_at_300_k_w_per_m_k": [0.734, 0.752, 0.757], "by_temperature_w_per_m_k": {"100 K": 0.36, "150 K": 0.499, "200 K": 0.605, "250 K": 0.686, "300 K": 0.747, "400 K": 0.829, "500 K": 0.877, "600 K": 0.908}}, "dielectric_response": {"method": "Perturbation theory in r²SCAN+rVV10 by our DFT code, on a shifted 2×2×2 mesh, with the ions' part from the harmonic modes at Γ. One soft mode can dominate that part in a cell.", "known_error": "These weren't themselves checked against measurements. In 356 oxide cells both constants were a median 2% above those of a method in VASP, whose static constant erred by about 25% against measured oxides. That one was 1.6 to 1.8 times too high for five of nine films with much La or Zr, and only 0.4 to 0.6 of the four highest measured constants, those of Nb₂O₅, SrTa₂O₆, LaLuO₃ and a bismuth borate.", "electronic_dielectric_constant": 3.96, "static_dielectric_constant": 16.1, "mean_born_charges_e": {"Al": 3.07, "Hf": 5.24, "O": -2.34, "Ta": 5.75}}, "run_times": ["r²SCAN+rVV10 relaxation, perturbation theory with a field and Allen–Feldman sums in our DFT code (104 atoms): 725 s on 16 vCPUs (AMD EPYC)."]}